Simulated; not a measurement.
{"formula": "Cs2Hg(CO3)2", "space_group": "C2/m", "property": "orbital make-up of the electronic states", "method": {"name": "r²SCAN, with Löwdin's projections of the states", "program": "our DFT code", "known_error": "In our tests on 61 crystals, our DFT code and VASP agreed within 0.05 eV on a centre and 1 point on a share nine times in ten, but another choice of orbitals often changes a share by 10 to 60% of itself, and typically moves a centre by 0.1 eV, or by 0.3 for an early metal's d and 0.7 for a metal's p."}, "notes": ["Our DFT code projects the states on free atoms' orbitals, made orthogonal by Löwdin's method, and our own script averages over energy, so counts and shares are approximate.", "A shell's centre is the mean energy of the middle 80% of its filled states, over all its element's atoms, and its marks are the means around their 10% and 90% points. Its count includes its share of the bonds, so a formally empty shell has one too.", "What a shell has below the lowest energy that is counted, as in the 2s bands of N, O and F, is left out, so its count can be short.", "Energies are from the valence-band top, and states are counted down to −12 eV, or −17 for Cs 5p and Hg 5d. A shell may have gaps between its marks, so its centre is a mean and needn't be a level. Weight in a distant band can pull a mark far out, and the centre too.", "The shares of the highest filled and the lowest empty state are means over any states that are degenerate with them. Those within 0.3 eV can differ, since a flatter band nearby can outweigh that state.", "The empty d shell of Cs isn't projected on, so the other atoms' shares take in part of that weight.", "These states are calculated without spin–orbit coupling, which would split Cs 5p and Hg 5d.", "The remaining notes are on the crystal's structure and ground state.", "The gap in r²SCAN is typically 20 to 30% too narrow, by our tests."], "caution": "Some of these results are doubtful; see the notes after them.", "values": {"filled_shells": {"Cs 5p": {"electrons_per_atom": 6.0, "centre_eV": -7.14, "lower_mark_eV": -7.7, "upper_mark_eV": -6.0}, "Hg 5d": {"electrons_per_atom": 9.9, "centre_eV": -6.04, "lower_mark_eV": -7.4, "upper_mark_eV": -4.4}, "C 2p": {"electrons_per_atom": 1.4, "centre_eV": -6.34, "lower_mark_eV": -7.7, "upper_mark_eV": -5.0}, "O 2p": {"electrons_per_atom": 4.8, "centre_eV": -3.56, "lower_mark_eV": -7.8, "upper_mark_eV": -0.9}}, "shares_within_0.3_eV_of_the_valence_band_top_percent": {"O 2p": 86, "Hg 5d": 12, "the rest": 1}, "shares_within_0.3_eV_of_the_conduction_band_bottom_percent": {"O 2p": 18, "C 2p": 6, "Hg 5d": 2, "the rest": 74}, "shares_of_the_highest_filled_state_percent": {"O 2p": 86, "Hg 5d": 12, "the rest": 1}, "shares_of_the_lowest_empty_state_percent": {"O 2p": 16, "C 2p": 4, "Hg 5d": 3, "the rest": 77}}, "structure": {"cell": {"a": 12.066, "b": 5.188, "c": 7.125, "beta": 114.14}, "sites": [["Cs", "4i", 0.1853, 0, 0.6875], ["Hg", "2a", 0, 0, 0], ["C", "4i", 0.4974, 0, 0.2113], ["O", "4i", 0.3838, 0, 0.1137], ["O", "8j", 0.0597, 0.2856, 0.266]], "relaxed_in": "r²SCAN", "starting_structure": "a calculated one from the Alexandria database"}, "ground_state": {"method": "r²SCAN", "program": "our DFT code", "energy_above_hull_meV_per_atom": 13, "magnetic_order": "none"}, "notes_on_the_results": {"notes": ["The highest energy at which Cs 5p holds most of the states is −6.97 eV, with no empty range between that and the next filled states.", "The rest of the states lies in shells that aren't named, such as most elements' outer s, or in no orbital, as between the atoms. At the conduction-band bottom it is so large that the named shells are a poor description. Most metals' empty p shells aren't projected on, so their neighbours' counts and shares take in part of that weight."]}, "run_times": {"this_property": ["Our DFT code, r²SCAN single point with density of states (11 atoms, 144 k-points, 1,296-point k-mesh for the density of states): 11 s on 16 vCPUs (AMD EPYC)."]}}